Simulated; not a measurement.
{"formula": "NaCa2PuTe4", "space_group": "P2/m", "property": "effective masses", "method": {"name": "r²SCAN+rVV10 without spin–orbit coupling or phonons, as the bare bands' conductivity masses, averaged over each edge's carriers at 300 K", "program": "The DFT code and BoltzTraP2 26.3.1", "known_error": "We have no test on magnets or on bands as narrow as its electrons', whose masses depend strongly on the functional, and whose real carriers often hop as small polarons."}, "notes": ["A carrier's mass is the harmonic mean over directions.", "The distance to the next band is the least at one k-point, among the states within 0.1 eV of the edge.", "The moments are held in their order, which a real crystal may have lost at 300 K. Another order, even of nearly the same energy, can halve or double a heavy mass.", "Values are capped at 50 mₑ. A heavier mass is only rough, and the interpolation's noise can make it far too light.", "In reality an actinide's 5f bands are much changed by spin–orbit coupling and by correlation, which are left out, so the figures for any edge that is made of them are only a rough guide.", "The remaining notes are on the crystal's structure and ground state.", "A partly filled 5f shell has several states in r²SCAN, and a calculation can end in one that is up to 0.1 eV per atom above the lowest, with another gap and another ranking of the magnetic orders.", "With moments on an open 5f shell, the gap in r²SCAN+rVV10 was typically one to two thirds of HSE06's in our tests, both without spin–orbit coupling, which may narrow them.", "r²SCAN+rVV10 can choose the wrong magnetic order, or give one to a crystal that really has none."], "caution": "Some of these results are doubtful; see the notes after them.", "structure": {"cell": {"a": 7.727, "b": 4.521, "c": 7.742, "beta": 109.03}, "sites": [["Na", "1a", 0, 0, 0], ["Ca", "1e", 0.5, 0.5, 0], ["Ca", "1g", 0.5, 0, 0.5], ["Pu", "1f", 0, 0.5, 0.5], ["Te", "2m", 0.2474, 0, 0.7473], ["Te", "2n", 0.2518, 0.5, 0.2559]], "relaxed_in": "r²SCAN+rVV10", "starting_structure": "a calculated one from the Alexandria database"}, "values": {"electron_mass_mₑ": 11, "electron_masses_by_direction_mₑ": {"at 2° from [101]": 4.6, "along b": 16, "at 2° from [10−1]": "over 50"}, "electron_density_of_states_mass_mₑ": 12, "effective_density_of_conduction_states_at_300_K_per_cm3": 1e+21, "distance_to_the_next_conduction_band_of_its_spin_eV": 0.06, "hole_mass_mₑ": 0.52, "hole_masses_by_direction_mₑ": {"along b": 0.29, "at 7° from a": 0.7, "at 7° from the normal to the ab plane": 1.2}, "hole_density_of_states_mass_mₑ": 0.57, "effective_density_of_valence_states_at_300_K_per_cm3": 1.1e+19, "distance_to_the_next_valence_band_of_its_spin_eV": 0.14}, "ground_state": {"method": "r²SCAN+rVV10", "program": "dft", "energy_above_hull_meV_per_atom": 26, "magnetic_order": "antiferromagnetic"}, "notes_on_the_results": {"notes": ["Electrons: 4.64 mₑ at 2° from [101], 16.1 along b and 120 at 2° from [10−1], with a harmonic mean of 10.5. Their density-of-states mass, with all bands and valleys, is 11.7 mₑ. At the edge's own wavevector, the next band of its spin lies 0.17 eV higher. Among the states within 0.1 eV of the edge, that vertical distance falls to about 0.06 eV.", "HSE06 puts a band edge in another valley, so the masses may differ from these.", "The gap of these bands, 0.52 eV, is well under HSE06's, 1.53, so a light band's mass is probably too light.", "The magnetic cell is twice as large as the crystal's primitive cell. That folds the bands, so the next band can be the same one, brought from another wavevector.", "The remaining notes are on the crystal's structure and ground state.", "The ground state's moments on plutonium are the spins alone, without the orbital moments that spin–orbit coupling brings. The real moments on plutonium, and their order, may be quite different, or they may vanish."]}, "run_times": {"this_property": ["r²SCAN+rVV10 single point with band energies, 6 runs (16 atoms, 80 k-points, spin-polarised): from 2.1 min (bands at 26 k-points) to 8.8 min (bands at 320 k-points) on 16 vCPUs (Intel Xeon), summing to 31 min.", "BoltzTraP2, band interpolation and Boltzmann transport (16 atoms, 12 bands, 408 irreducible k-points): 20 s on 4 vCPUs (AMD EPYC).", "Together these used 8.3 vCPU-hours."]}}